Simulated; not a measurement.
{"formula": "K3U3GeS8", "space_group": "R-3m", "property": "band gap", "method": {"name": "HSE06, without phonons or spin–orbit coupling", "program": "dft", "known_error": "We have no test on such magnets, and in our tests on four magnetic dioxides of actinides HSE06 missed the measured gap by 0.3 eV on average."}, "notes": ["The least direct gap is taken within one spin.", "HSE06's band edges were sought on its k-mesh, at points where the ground state's bands lie at or near their edges, and where its own levels pointed to a narrower gap. So a place that symmetry doesn't fix is usually taken from those bands, and is only rough.", "HSE06 with spin–orbit coupling isn't set up here for magnets.", "Spin–orbit coupling, which is left out, splits a partly filled f shell, and may change this gap markedly.", "Coordinates of k are in the reciprocal axes of the conventional cell.", "The remaining notes are on the crystal's structure and ground state.", "A partly filled 5f shell has several states in r²SCAN, and a calculation can end in one that is up to 0.1 eV per atom above the lowest, with another gap and another ranking of the magnetic orders.", "The ground state's moments on uranium are the spins alone, without the orbital moments that spin–orbit coupling brings. The real moments on uranium, and their order, may be quite different, or they may vanish.", "r²SCAN puts the filled 5f levels of uranium too high and the empty ones too low, which can close a gap, and then makes its magnetic order unreliable.", "r²SCAN+rVV10 can give a metal moments that are too large, or that the real one lacks, and can choose the wrong order."], "caution": "Some of these results are doubtful; see the notes after them.", "values": {"band_gap_eV": 0.68, "gap_type": "indirect", "valence_top_at": "Γ", "conduction_bottom_at": "zone-boundary point k = (0.5, 0, 0.5)", "least_direct_gap_eV": 0.89, "least_direct_gap_at": "near k = (0.25, 0.22, 0.46)", "band_gap_with_spin_orbit_eV": null}, "structure": {"cell": {"a": 8.087, "c": 21.753}, "sites": [["K", "9d", 0.5, 0, 0.5], ["U", "9e", 0.5, 0, 0], ["Ge", "3a", 0, 0, 0], ["S", "6c", 0, 0, 0.2646], ["S", "18h", 0.1657, 0.8343, 0.6014]], "relaxed_in": "r²SCAN+rVV10", "starting_structure": "a calculated one from the Alexandria database"}, "ground_state": {"method": "r²SCAN+rVV10", "program": "dft", "energy_above_hull_meV_per_atom": 57, "band_gap_eV": 0.0, "band_gap_with_spin_orbit_eV": 0.0, "magnetic_order": "ferromagnetic", "kind_of_order_is_decided_in_this_method": false}, "notes_on_the_results": {"notes": ["Both edges belong to the majority spin.", "HSE06's state is the lower of two that were found with the d or f orbitals filled differently, by 19 meV per atom.", "The structure was relaxed as a metal's, since r²SCAN+rVV10 leaves it no gap.", "The remaining notes are on the crystal's structure and ground state.", "The magnetic order is undecided, since the lowest states are too close to rank with confidence."]}, "run_times": {"this_property": ["HSE06 single point with band energies (15 atoms, 50 k-points, bands at 4 k-points, spin-polarised): 14 min on 16 vCPUs (Intel Xeon).", "HSE06 single point with band energies, 3 runs (15 atoms, 50 k-points, spin-polarised): from 2.0 h (bands at 4 k-points) to 2.4 h (bands at 19 k-points) on 32 vCPUs (Intel Xeon), summing to 6.4 h.", "PBEsol+U single point, 2 runs (15 atoms, 9 k-points, spin-polarised): 27 to 56 s each on 4 vCPUs (Intel Xeon).", "PBEsol+U search for the lowest filling of the orbitals (15 atoms, 9 k-points, spin-polarised, light settings): 6.3 min on 4 vCPUs (Intel Xeon).", "Together these used 209 vCPU-hours."]}}